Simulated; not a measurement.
{"formula": "Sr2NI", "space_group": "R-3m", "property": "effective masses", "method": {"name": "r²SCAN+rVV10 without spin–orbit coupling or phonons, as the bare bands' conductivity masses, averaged over each edge's carriers at 300 K", "program": "The DFT code and BoltzTraP2 26.3.1", "known_error": "We have no test on bands as narrow as its holes', whose masses depend strongly on the functional, and whose real carriers often hop as small polarons, while in our tests the electrons' masses of 12 semiconductors were 8% off HSE06's."}, "notes": ["A carrier's mass is the harmonic mean over directions.", "The distance to the next band is the least at one k-point, among the states within 0.1 eV of the edge.", "Values are capped at 50 mₑ. A heavier mass is only rough, and the interpolation's noise can make it far too light.", "Coordinates of k are in the reciprocal axes of the conventional cell.", "The remaining notes are on the crystal's structure and ground state.", "The gap in r²SCAN+rVV10 is typically 20 to 30% too narrow, by our tests."], "structure": {"cell": {"a": 3.994, "c": 23.087}, "sites": [["Sr", "6c", 0, 0, 0.2765], ["N", "3a", 0, 0, 0], ["I", "3b", 0, 0, 0.5]], "relaxed_in": "r²SCAN+rVV10", "starting_structure": "a measured one from the Crystallography Open Database"}, "values": {"electron_mass_mₑ": 0.51, "electron_masses_by_direction_mₑ": {"in the ab plane": 0.48, "along c": 0.57}, "electron_density_of_states_mass_mₑ": 1.2, "effective_density_of_conduction_states_at_300_K_per_cm3": 3.5e+19, "conduction_bottom_at": "zone-boundary point k = (0, 0.5, 1)", "distance_to_the_next_conduction_band_eV": 1.23, "hole_mass_mₑ": 11, "hole_masses_by_direction_mₑ": {"in the ab plane": 7.5, "along c": "over 50"}, "hole_density_of_states_mass_mₑ": 23, "effective_density_of_valence_states_at_300_K_per_cm3": 2.8e+21, "valence_top_at": "zone-boundary point k = (0, 0.5, 1)", "distance_to_the_next_valence_band_eV": 0.0}, "ground_state": {"method": "r²SCAN+rVV10", "program": "dft", "energy_above_hull_meV_per_atom": 0, "magnetic_order": "none"}, "notes_on_the_results": {"notes": ["Holes, whose edge lies at the zone-boundary point k = (0, 0.5, 1): 7.54 mₑ in the ab plane and 60 along c, with a harmonic mean of 10.6. Their density-of-states mass, with all bands and valleys, is 23.1 mₑ. At the edge's own wavevector, the next band lies 0.04 eV lower. Among the states within 0.1 eV of the edge, that vertical distance falls to zero."]}, "run_times": {"this_property": ["r²SCAN+rVV10 single point with band energies, 6 runs (4 atoms, 100 k-points): from 6 s (bands at 66 k-points) to 14 s (bands at 320 k-points) on 4 vCPUs (AMD EPYC), summing to 57 s.", "BoltzTraP2, band interpolation and Boltzmann transport (4 atoms, 4 bands, 675 irreducible k-points): 52 s on 4 vCPUs (Intel Xeon).", "Together these used 7.3 vCPU-minutes."]}}